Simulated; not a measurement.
{"formula": "CaEu2V2O8", "space_group": "R-3m", "property": "orbital make-up of the electronic states", "method": {"name": "r²SCAN, with Löwdin's projections of the states", "program": "our DFT code", "known_error": "In our tests on 61 crystals, our DFT code and VASP agreed within 0.05 eV on a centre and 1 point on a share nine times in ten, but another choice of orbitals often changes a share by 10 to 60% of itself, and typically moves a centre by 0.1 eV, or by 0.3 for an early metal's d and 0.7 for a metal's p."}, "notes": ["Our DFT code projects the states on free atoms' orbitals, made orthogonal by Löwdin's method, and our own script averages over energy, so counts and shares are approximate.", "A shell's centre is the mean energy of the middle 80% of its filled states, over all its element's atoms, and its marks are the means around their 10% and 90% points. Its count includes its share of the bonds, so a formally empty shell has one too.", "What a shell has below the lowest energy that is counted, as in the 2s bands of N, O and F, is left out, so its count can be short.", "Energies are from the valence-band top, and states are counted down to −12 eV. A shell may have gaps between its marks, so its centre is a mean and needn't be a level. Weight in a distant band can pull a mark far out, and the centre too.", "The shares of the highest filled and the lowest empty state are means over any states that are degenerate with them. Those within 0.3 eV can differ, since a flatter band nearby can outweigh that state.", "The rest of the states lies in shells that aren't named, such as most elements' outer s, or in no orbital, as between the atoms. Most metals' empty p shells aren't projected on, so their neighbours' counts and shares take in part of that weight.", "The empty d shell of Ca is projected on for the shares, and not for the counts.", "The d shells of Ca and Eu are wide enough to take in part of the neighbours' states, so their weight in the filled states can be too high.", "These states are calculated without spin–orbit coupling, which would split Eu 4f.", "The remaining notes are on the crystal's structure and ground state.", "r²SCAN can make the volume of a compound of divalent Eu 5% too small.", "r²SCAN puts europium's filled 4f states too high, so the real gap may be much wider than r²SCAN's.", "r²SCAN can choose the wrong magnetic order, or give one to a crystal that really has none."], "values": {"filled_shells": {"Eu 5d": {"electrons_per_atom": 0.9, "centre_eV": -5.87, "lower_mark_eV": -7.1, "upper_mark_eV": -3.7}, "Eu 4f": {"electrons_per_atom": 6.8, "centre_eV": -0.14, "lower_mark_eV": -0.3, "upper_mark_eV": 0.0}, "V 3d": {"electrons_per_atom": 3.0, "centre_eV": -6.35, "lower_mark_eV": -7.1, "upper_mark_eV": -4.4}, "O 2p": {"electrons_per_atom": 4.8, "centre_eV": -5.38, "lower_mark_eV": -6.9, "upper_mark_eV": -4.0}}, "shares_within_0.3_eV_of_the_valence_band_top_percent": {"Eu 4f": 96, "V 3d": 2, "O 2p": 1, "Eu 5d": 1}, "shares_within_0.3_eV_of_the_conduction_band_bottom_percent": {"V 3d": 61, "O 2p": 18, "Eu 4f": 10, "Eu 5d": 6, "Ca 3d": 1, "the rest": 4}, "shares_of_the_highest_filled_state_percent": {"Eu 4f": 97, "O 2p": 2, "the rest": 1}, "shares_of_the_lowest_empty_state_percent": {"V 3d": 56, "Eu 4f": 19, "O 2p": 12, "Eu 5d": 8, "the rest": 5}, "other_spins_edge_below_the_valence_band_top_eV": 3.67, "other_spins_edge_above_the_conduction_band_bottom_eV": 0.28, "top_and_bottom_have_opposite_spins": false}, "structure": {"cell": {"a": 5.568, "c": 19.494}, "sites": [["Ca", "3a", 0, 0, 0], ["Eu", "6c", 0, 0, 0.1991], ["V", "6c", 0, 0, 0.4039], ["O", "6c", 0, 0, 0.3175], ["O", "18h", 0.1643, 0.8357, 0.0997]], "relaxed_in": "r²SCAN", "starting_structure": "a calculated one from the Open Quantum Materials Database"}, "ground_state": {"method": "r²SCAN", "program": "our DFT code", "energy_above_hull_meV_per_atom": 26, "magnetic_order": "ferromagnetic"}, "run_times": {"this_property": ["Our DFT code, r²SCAN single point with density of states, 2 runs (13 atoms, 6×6×6 k-mesh, 12×12×12 k-mesh for the density of states, spin-polarised): 42 to 63 s each on 16 vCPUs (Intel Xeon).", "Of these, the runs added for the analysis of the shells (methods run: r²SCAN) used 11 vCPU-minutes.", "Of these, the runs added for the analysis of the band edges (methods run: r²SCAN) used 17 vCPU-minutes.", "A calculation may also rest on runs that weren't added for it."]}}